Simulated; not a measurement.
{"formula": "LiY3Si2O8F2", "space_group": "C2/c", "property": "dielectric response", "method": {"name": "r²SCAN perturbation theory, at 0 K", "program": "dft", "known_error": "In our tests against measurements, in r²SCAN, electronic permittivities of main-group and closed-shell compounds were typically 4% too high (65 crystals), and static ones under 20 were 4% off (85, mostly measured at room temperature)."}, "notes": ["The indices and the reflectance, at normal incidence, hold well below the gap and above the vibrations, and the polarisability is by Clausius and Mossotti's relation. A single permittivity is a mean over directions, and the single index and the reflectance follow from the mean electronic permittivity. The principal indices are listed lowest first, and the birefringence is their spread.", "Tensors have x along a and y in the plane of a and b, and a Born tensor is that of the atom at its site's listed position, with a row for each direction of the field. An element's sites are numbered in the structure's order.", "The listed frequencies are harmonic, at Γ and transverse, with each degenerate set given once. Stability away from Γ wasn't calculated.", "The remaining notes are on the crystal's structure and ground state.", "The gap in r²SCAN is typically 20 to 30% too narrow, by our tests."], "structure": {"cell": {"a": 17.666, "b": 4.882, "c": 11.624, "beta": 131.18}, "sites": [["Li", "4c", 0.25, 0.25, 0], ["Y", "4e", 0, 0.7147, 0.25], ["Y", "8f", 0.1237, 0.2978, 0.5917], ["Si", "8f", 0.1405, 0.2736, 0.2948], ["O", "8f", 0.036, 0.4142, 0.1401], ["O", "8f", 0.1324, 0.0579, 0.7876], ["O", "8f", 0.1495, 0.4219, 0.4298], ["O", "8f", 0.2243, 0.3954, 0.2908], ["F", "8f", 0.0748, 0.1086, 0.9792]], "relaxed_in": "r²SCAN", "starting_structure": "a measured one from the Crystallography Open Database"}, "values": {"static_permittivity": 12.3, "electronic_permittivity": 3.1, "ionic_permittivity": 9.22, "refractive_index": 1.76, "principal_refractive_indices": [1.746, 1.753, 1.783], "birefringence": 0.037, "reflectance_below_the_gap": 0.076, "electronic_polarisability_Å3_per_formula_unit": 18.5, "static_permittivity_tensor": [[14.9, 0, -1.4], [0, 10.7, 0], [-1.4, 0, 11.3]], "electronic_permittivity_tensor": [[3.16, 0, -0.04], [0, 3.05, 0], [-0.04, 0, 3.09]], "born_charges_e": [{"site": "Li", "mean": 1.13, "tensor": [[1.0, -0.07, 0.12], [-0.04, 1.18, -0.01], [0.12, -0.04, 1.21]]}, {"site": "Y1", "mean": 3.62, "tensor": [[3.87, 0, -0.18], [0, 3.61, 0], [-0.22, 0, 3.39]]}, {"site": "Y2", "mean": 3.84, "tensor": [[3.9, -0.31, -0.06], [-0.22, 3.58, 0.04], [-0.09, 0.12, 4.02]]}, {"site": "Si", "mean": 3.1, "tensor": [[3.11, -0.12, -0.08], [-0.13, 3.25, -0.15], [-0.04, 0.1, 2.96]]}, {"site": "O1", "mean": -2.04, "tensor": [[-2.1, 0.1, -0.22], [0.13, -1.76, 0.09], [-0.18, 0.06, -2.25]]}, {"site": "O2", "mean": -1.93, "tensor": [[-1.8, 0.16, 0.11], [0.2, -2.51, 0.22], [0.1, 0.24, -1.48]]}, {"site": "O3", "mean": -1.98, "tensor": [[-2.09, 0.25, 0.42], [0.21, -1.59, 0.13], [0.46, 0.02, -2.25]]}, {"site": "O4", "mean": -2.01, "tensor": [[-2.52, 0, -0.27], [0.08, -1.76, 0.53], [-0.35, 0.52, -1.76]]}, {"site": "F", "mean": -1.36, "tensor": [[-0.93, 0, 0.13], [-0.03, -1.6, 0.48], [0.14, 0.51, -1.54]]}], "infrared_active_frequencies_cm-1": [103, 109, 132, 132, 140, 149, 163, 171, 181, 193, 205, 211, 234, 243, 248, 261, 269, 271, 298, 303, 309, 321, 322, 323, 332, 346, 369, 374, 405, 406, 421, 425, 451, 458, 486, 500, 546, 567, 582, 592, 821, 836, 849, 850, 913, 948, 949, 989], "permittivity_that_each_adds": [1.66, 0.37, 0.67, 0.07, 0.2, 0.22, 0.13, 0.01, 0.04, 0.37, 0.05, 0.39, 0.05, 0.23, 1.03, 0.56, 0.0, 0.82, 0.01, 0.2, 0.48, 0.01, 0.05, 0.06, 0.02, 0.11, 0.01, 0.07, 0.1, 0.05, 0.13, 0.01, 0.1, 0.04, 0.14, 0.0, 0.05, 0.05, 0.08, 0.02, 0.0, 0.14, 0.04, 0.02, 0.15, 0.13, 0.04, 0.0], "other_optical_frequencies_cm-1": [104, 115, 119, 123, 150, 155, 159, 182, 185, 195, 208, 218, 224, 226, 244, 247, 268, 273, 289, 292, 300, 323, 331, 346, 361, 386, 396, 418, 419, 426, 441, 525, 534, 549, 564, 582, 602, 844, 849, 862, 891, 915, 921, 951, 954], "highest_polar_longitudinal_frequency_cm-1": 1026}, "ground_state": {"method": "r²SCAN", "program": "dft", "energy_above_hull_meV_per_atom": 0, "magnetic_order": "none"}, "notes_on_the_results": {"notes": ["Of the 9.22 that the ions add to the mean permittivity, 1.66 comes from the vibration at 103 cm⁻¹ (kinetic energy 64% Li, 14% O and 11% Y), 1.03 from that at 248 cm⁻¹ (36% O, 32% Y, 19% F and 10% Si) and 0.82 from that at 271 cm⁻¹ (54% O and 33% Y). The polar vibrations' mean frequency, weighted by what each adds and taken over inverse squares, is 167 cm⁻¹.", "The lowest optical vibration's kinetic energy is 64% Li, 14% O and 11% Y, and the highest one's 55% O and 44% Si.", "The structure's symmetry forbids piezoelectricity."]}, "run_times": {"this_property": ["r²SCAN DFPT Γ-point phonons, permittivity and Born charges with their ground state (32 atoms, 24 k-points, further k-points of its own for the field's response): 61 s on 16 vCPUs (AMD EPYC)."]}}